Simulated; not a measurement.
{"material": "amorphous SiO₂/largely crystalline HfO₂ with an oxide layer of La, at 3.6×10¹⁴ cations/cm²", "family": "thinner and thicker dipole layers between amorphous silica and largely crystalline hafnia", "design": {"dopant": "La", "codopant": null, "share": 50, "cations": 4}, "added_cations_1e14_per_cm2": {"La": 3.63}, "method": "Learned potentials made this structure. NEP89 quenched the two films, and PET-MAD relaxed them, and then, with every mass set to 25 u, melted the middle of the stack at 5000 K, held it at 3200 K for 4.5 ps, cooled it to 1400 K in 9 ps and then to 100 K, and relaxed it. r²SCAN at 500 eV (PAW, Γ point, dipole correction) then relaxed it for up to 12 steps, towards 0.12 eV/Å. Atoms tagged 0 stayed where the potentials put them, and those tagged 2 moved as one body. The undoped stacks' and crystalline oxides' values were calculated beforehand in the DFT code, with the same PAW files. A threshold shift is the vacuum step of a blank, which is the same stack with a layer of HfO₂, less this stack's. The blank's layer has as many cations as this one. What HSE06 adds to the blank is taken from a blank with eight. No cell was tested for whether bonds still join the silica to the hafnia.", "check_against_measurements": "At this dose the method failed its check. With La, Al and Y, mean shifts from the blank were 0.165 V off, where predicting no shift gives 0.166, though the three came out in the measured order. From the stack with no layer, which wasn't the check's zero, they were 0.05 V off. The measured values were interpolated or scaled from other doses, and the other elements and quantities are unchecked at this one. Measured with La alone, in other stacks: −55 mV for each 10¹⁴/cm² (Suarez-Segovia et al., IEEE Electron Device Letters), and −0.35 V from a cap of unknown dose (Sato et al., VLSI Symposium 2008).", "limits": "There is no silicon channel, gate metal or fixed charge, and the layer was put at the interface by hand. The potentials have no explicit long-range electrostatics. PET-MAD's energies favour large dipoles more than r²SCAN's do, so it probably exaggerates differences between layers. The slab's free faces can set its gap. The melt's height is fixed by an assumed volume for each oxide, which the added thickness mostly repeats.", "note": "This is one small glass. Its step scatters from glass to glass by 0.6 to 1.2 V, depending on the layer, so only the mean of many is a prediction. A state's shares are as the DFT code divides it among the atoms, and another division would give other shares.", "zero_of_the_shifts": "The blank only adds HfO₂ to HfO₂, which should shift nothing, yet its vacuum step lies 0.21 ± 0.05 V from that of the stack with no layer, for an unknown cause. So the zero of these shifts is unsure by about that much, and those from the blank were mostly more negative than the measured ones.", "threshold_shift_of_all_cells_V": {"mean": -0.358, "standard_error": 0.069, "cells": 128, "mean_from_the_stack_with_no_layer": -0.145}, "r2SCAN": {"vacuum_step_hafnia_less_silica_eV": -1.021, "slab_gap_eV": 3.987, "highest_filled_state_shares": {"O": 0.94, "Si": 0.03, "Hf": 0.01, "La": 0.02}, "lowest_empty_state_shares": {"O": 0.47, "Si": 0.01, "Hf": 0.48, "La": 0.03}, "threshold_shift_V": 0.344, "largest_force_left_eV_per_angstrom": 0.078, "dopants": {"La": {"effective_coordination_number": 5.35, "oxygen_bond_angstrom": 2.414, "share_of_its_oxygens_on_Si": 0.55, "share_of_its_oxygens_on_Hf": 0.55}}, "Si_O_Si_bridges": 43, "oxygens_on_one_Si": 10, "O_O_bonds": 0}, "structure_from_the_learned_potentials": {"cell_angstrom": [10.5, 10.5, 28.0], "elements": "O Si O Si O O O O O O Si O Si O O O O Si O Si O O O Si O O Si O O O O Si Si Si O O Si O Si O O O O O O O Si Si Si O Si O Si Si O Si O O O O Si O Si Si O O O O O O Si O O Hf O O O O O O O Hf O O Hf O O Hf Hf Hf Hf O O O O O Hf O O O O O Hf O Hf Hf Hf O Hf O Hf Hf O O O Hf O Hf Hf O O O O Hf O O O O O O Hf O O Hf O O Hf O O Hf Hf O O O La La O La La O O O O O", "tags": "1000110001011011010110111001100111110001110011100010011110000100000001001121121222111222111222112121122121211221121121122122122221122211211222111111111111", "positions_angstrom": [[0.889, 3.343, 10.172], [8.499, 0.38, 6.391], [6.005, 5.307, 7.983], [9.253, 5.872, 6.926], [6.336, 2.191, 11.953], [3.462, 3.942, 12.079], [2.183, 1.842, 8.172], [8.112, 10.235, 7.834], [0.698, 2.908, 6.251], [6.454, 8.944, 9.27], [9.8, 2.844, 7.098], [9.843, 5.44, 10.112], [0.964, 2.0, 9.293], [5.594, 0.103, 7.364], [2.199, 5.401, 10.026], [8.72, 1.756, 10.856], [1.512, 9.627, 7.84], [6.625, 8.212, 10.679], [10.091, 1.973, 8.435], [9.003, 6.773, 9.794], [4.384, 3.98, 9.694], [7.318, 10.379, 5.379], [6.527, 0.984, 9.682], [3.567, 4.872, 10.745], [7.611, 8.913, 11.815], [7.854, 5.862, 6.094], [1.434, 7.113, 6.077], [9.832, 10.196, 12.218], [2.967, 8.31, 9.794], [1.994, 0.681, 5.811], [9.397, 4.352, 7.464], [9.255, 8.678, 11.978], [10.04, 1.216, 11.602], [9.725, 3.055, 14.276], [9.616, 7.879, 13.324], [5.188, 8.456, 11.451], [5.011, 2.874, 6.176], [5.503, 6.865, 5.876], [4.252, 7.87, 5.884], [7.442, 6.821, 10.349], [2.738, 7.864, 12.469], [0.751, 0.942, 10.527], [9.069, 6.907, 8.189], [4.816, 9.271, 5.168], [9.729, 8.027, 10.57], [4.342, 6.256, 10.995], [3.586, 3.891, 13.711], [2.5, 8.381, 8.232], [2.096, 2.129, 6.567], [8.59, 2.023, 6.368], [3.666, 7.741, 11.185], [5.71, 4.23, 5.595], [5.738, 3.947, 8.859], [0.776, 4.883, 10.632], [5.06, 3.564, 14.311], [7.179, 2.138, 10.588], [7.006, 3.548, 9.795], [1.685, 7.072, 7.696], [0.053, 6.23, 5.958], [9.991, 10.393, 6.085], [1.025, 9.971, 6.31], [3.315, 5.408, 14.235], [6.66, 10.376, 8.546], [6.28, 5.552, 6.382], [3.852, 8.416, 7.35], [5.303, 1.534, 5.294], [3.381, 3.003, 6.142], [5.571, 2.79, 7.72], [1.128, 8.597, 5.482], [10.241, 2.149, 12.914], [5.718, 0.02, 5.741], [2.946, 6.941, 5.391], [7.441, 0.448, 14.097], [4.699, 6.343, 15.536], [6.408, 9.251, 21.012], [4.551, 8.388, 15.734], [4.73, 2.664, 18.546], [6.405, 4.004, 21.014], [10.208, 4.58, 14.37], [8.158, 3.678, 22.825], [8.157, 8.929, 22.826], [4.655, 5.118, 21.307], [1.495, 9.92, 15.375], [3.084, 8.532, 18.166], [1.336, 9.433, 17.487], [9.906, 9.252, 21.009], [1.164, 1.236, 22.772], [8.156, 10.367, 21.299], [2.995, 1.725, 18.802], [4.704, 9.518, 17.472], [6.451, 1.606, 18.734], [9.909, 1.277, 20.818], [4.658, 1.236, 22.772], [2.904, 4.005, 21.014], [9.477, 5.802, 16.709], [6.243, 5.776, 16.708], [4.658, 10.366, 21.3], [4.603, 0.158, 19.201], [1.154, 3.676, 22.832], [10.077, 2.002, 15.446], [8.223, 2.46, 18.346], [6.407, 6.528, 20.823], [2.906, 7.782, 22.404], [4.644, 0.643, 14.352], [2.906, 2.529, 22.399], [2.862, 0.925, 15.051], [9.907, 2.531, 22.4], [1.254, 0.022, 19.149], [9.854, 6.179, 18.546], [1.152, 8.929, 22.826], [1.156, 5.116, 21.307], [6.417, 2.126, 13.869], [8.388, 7.619, 18.615], [2.909, 1.282, 20.812], [8.106, 5.18, 19.204], [2.759, 6.517, 18.609], [4.652, 3.676, 22.828], [6.526, 6.321, 18.651], [9.904, 1.455, 18.653], [9.91, 4.001, 21.013], [8.149, 1.239, 22.77], [1.181, 5.36, 19.171], [1.163, 6.488, 22.776], [1.155, 10.368, 21.299], [9.848, 10.29, 17.31], [2.911, 6.532, 20.82], [2.905, 9.256, 21.017], [9.906, 6.528, 20.822], [8.158, 6.488, 22.778], [8.001, 8.721, 15.725], [7.918, 9.243, 17.65], [6.405, 1.278, 20.814], [4.658, 8.925, 22.826], [6.407, 7.78, 22.404], [3.153, 0.627, 17.021], [6.373, 0.264, 17.181], [9.907, 7.784, 22.402], [4.627, 5.712, 19.151], [6.053, 8.274, 18.158], [6.404, 2.53, 22.397], [8.158, 5.118, 21.305], [4.657, 6.485, 22.782], [2.586, 2.728, 14.304], [1.147, 2.445, 18.432], [6.039, 9.077, 13.969], [8.157, 5.868, 15.001], [0.866, 5.236, 12.172], [1.224, 6.513, 13.836], [9.576, 10.334, 14.816], [3.134, 6.066, 16.777], [8.049, 3.262, 14.21], [0.717, 7.662, 17.949], [8.103, 0.081, 19.226], [6.114, 6.786, 14.138]]}, "structure_after_r2SCAN": {"cell_angstrom": [10.5, 10.5, 28.0], "elements": "O Si O Si O O O O O O Si O Si O O O O Si O Si O O O Si O O Si O O O O Si Si Si O O Si O Si O O O O O O O Si Si Si O Si O Si Si O Si O O O O Si O Si Si O O O O O O Si O O Hf O O O O O O O Hf O O Hf O O Hf Hf Hf Hf O O O O O Hf O O O O O Hf O Hf Hf Hf O Hf O Hf Hf O O O Hf O Hf Hf O O O O Hf O O O O O O Hf O O Hf O O Hf O O Hf Hf O O O La La O La La O O O O O", "tags": "1000110001011011010110111001100111110001110011100010011110000100000001001121121222111222111222112121122121211221121121122122122221122211211222111111111111", "positions_angstrom": [[0.919, 3.409, 10.11], [8.499, 0.38, 6.391], [6.005, 5.307, 7.983], [9.253, 5.872, 6.926], [6.306, 2.276, 11.919], [3.544, 4.049, 12.07], [2.183, 1.842, 8.172], [8.112, 10.235, 7.834], [0.698, 2.908, 6.251], [6.447, 8.933, 9.244], [9.8, 2.844, 7.098], [9.854, 5.473, 10.146], [0.97, 2.036, 9.289], [5.594, 0.103, 7.364], [2.206, 5.484, 10.062], [8.729, 1.825, 10.886], [1.512, 9.627, 7.84], [6.62, 8.225, 10.666], [10.091, 1.973, 8.435], [9.008, 6.788, 9.796], [4.37, 4.014, 9.666], [7.318, 10.379, 5.379], [6.563, 0.974, 9.697], [3.597, 4.946, 10.719], [7.63, 8.96, 11.758], [7.854, 5.862, 6.094], [1.434, 7.113, 6.077], [9.856, 10.22, 12.177], [2.964, 8.354, 9.79], [1.994, 0.681, 5.811], [9.397, 4.352, 7.464], [9.266, 8.71, 11.938], [10.044, 1.257, 11.613], [9.721, 3.117, 14.291], [9.605, 7.904, 13.284], [5.192, 8.515, 11.441], [5.011, 2.874, 6.176], [5.503, 6.865, 5.876], [4.252, 7.87, 5.884], [7.451, 6.832, 10.363], [2.738, 7.865, 12.449], [0.775, 1.018, 10.557], [9.069, 6.907, 8.189], [4.816, 9.271, 5.168], [9.74, 8.062, 10.531], [4.394, 6.324, 10.918], [3.673, 4.041, 13.695], [2.5, 8.381, 8.232], [2.096, 2.129, 6.567], [8.59, 2.023, 6.368], [3.676, 7.783, 11.174], [5.71, 4.23, 5.595], [5.738, 3.947, 8.859], [0.795, 4.921, 10.659], [5.144, 3.714, 14.288], [7.184, 2.164, 10.583], [7.02, 3.56, 9.769], [1.685, 7.072, 7.696], [0.053, 6.23, 5.958], [9.991, 10.393, 6.085], [1.025, 9.971, 6.31], [3.374, 5.544, 14.221], [6.66, 10.376, 8.546], [6.28, 5.552, 6.382], [3.852, 8.416, 7.35], [5.303, 1.534, 5.294], [3.381, 3.003, 6.142], [5.571, 2.79, 7.72], [1.128, 8.597, 5.482], [10.252, 2.146, 12.965], [5.718, 0.02, 5.741], [2.946, 6.941, 5.391], [7.532, 0.583, 13.93], [4.714, 6.576, 15.498], [6.441, 9.639, 20.899], [4.634, 8.613, 15.679], [4.748, 2.989, 18.383], [6.438, 4.393, 20.9], [10.217, 4.63, 14.404], [8.191, 4.066, 22.711], [8.191, 9.318, 22.712], [4.689, 5.507, 21.194], [1.548, 10.1, 15.311], [3.149, 8.866, 18.084], [1.39, 9.743, 17.427], [9.94, 9.641, 20.896], [1.197, 1.624, 22.659], [8.189, 10.756, 21.186], [3.01, 2.062, 18.674], [4.754, 9.841, 17.372], [6.475, 1.946, 18.604], [9.943, 1.666, 20.705], [4.691, 1.624, 22.658], [2.937, 4.394, 20.901], [9.651, 6.294, 16.5], [6.259, 6.027, 16.665], [4.691, 10.754, 21.187], [4.651, 0.508, 19.084], [1.188, 4.064, 22.719], [10.045, 2.108, 15.5], [8.25, 2.791, 18.17], [6.44, 6.917, 20.709], [2.939, 8.17, 22.29], [4.726, 0.803, 14.299], [2.939, 2.918, 22.286], [2.915, 1.08, 14.943], [9.94, 2.92, 22.287], [1.312, 0.399, 19.042], [9.897, 6.51, 18.408], [1.185, 9.318, 22.713], [1.19, 5.505, 21.193], [6.431, 2.208, 13.83], [8.432, 7.942, 18.515], [2.942, 1.671, 20.698], [8.153, 5.524, 19.073], [2.764, 6.87, 18.52], [4.686, 4.064, 22.714], [6.557, 6.679, 18.579], [9.932, 1.787, 18.491], [9.943, 4.39, 20.9], [8.183, 1.628, 22.656], [1.203, 5.685, 19.067], [1.196, 6.877, 22.662], [1.189, 10.757, 21.185], [9.888, 10.518, 17.246], [2.944, 6.92, 20.706], [2.938, 9.645, 20.904], [9.939, 6.916, 20.709], [8.192, 6.876, 22.664], [7.984, 9.004, 15.669], [7.951, 9.57, 17.578], [6.438, 1.667, 20.7], [4.691, 9.314, 22.712], [6.441, 8.168, 22.291], [3.178, 0.915, 16.904], [6.406, 0.596, 17.057], [9.94, 8.173, 22.288], [4.652, 6.07, 19.051], [6.094, 8.618, 18.099], [6.438, 2.919, 22.284], [8.192, 5.506, 21.191], [4.69, 6.874, 22.668], [2.643, 2.898, 14.281], [1.17, 2.786, 18.279], [6.131, 9.223, 13.908], [8.116, 5.894, 14.976], [0.881, 5.204, 12.208], [1.197, 6.525, 13.892], [9.628, 10.44, 14.745], [3.09, 6.404, 16.676], [8.06, 3.36, 14.187], [0.799, 7.996, 17.983], [8.126, 0.452, 19.115], [6.144, 6.918, 14.09]]}, "run_times": ["melt and quench of 2 cells with the learned potential PET-MAD, 64 runs (154 atoms): 1,943 to 4,357 s each on 4 vCPUs (AMD EPYC, Intel Xeon).", "r²SCAN relaxation, 128 runs (154 atoms): 103 to 865 s each on 16 vCPUs (AMD EPYC, Intel Xeon).", "HSE06 single point, 4 runs (154 atoms): 361 to 417 s each on 16 vCPUs (AMD EPYC)."]}